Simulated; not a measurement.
{"formula": "Bi2Se3", "space_group": "R-3m", "property": "point defect", "of": {"defect": "Mg on Bi's site"}, "method": {"name": "HSE06 supercell at one k-point, with the atoms relaxed from where r²SCAN+rVV10 left them after a search in PBEsol, and corrected for its size, with r²SCAN+rVV10's changes of energy in a larger supercell of 95 atoms", "program": "VASP 6.6.1, with our DFT code for the band gap and the permittivities, and pydefect 0.10.1 for the correction", "known_error": "Only two deep acceptors' levels were checked, which were 0.06 and 0.13 eV deeper than measured; those tests had no larger supercell and no relaxation in the hybrid."}, "notes": ["Charges from +1 to −1 were calculated, in a supercell of 50 atoms whose images lie 11.0 Å apart. There, at one mean-value k-point, away from Γ, VASP relaxed 15 defect structures with PBEsol, and then, with r²SCAN+rVV10, the best at each charge that the defect held. A relaxation stops, often at its first step in the second functional, once it is predicted to gain under 4 meV more in the first or 8 meV in the second, and that gain is counted. One that runs out of steps may have up to 50 meV left. The size correction (after Kumagai and Oba) uses a static permittivity of 14 to 81 by axis.", "A shallow level's depth isn't the hybrid's own, since the model takes its mass and permittivity from the study in r²SCAN.", "The remaining notes are on the crystal's structure and ground state.", "Without spin–orbit coupling, the gap in r²SCAN+rVV10 of a compound of Pb, Bi or Po can be far wider than the real one, as it is in PbTe and Bi₂Te₃.", "With spin–orbit coupling a gap in r²SCAN+rVV10 is usually too narrow, so it needn't be nearer the real one than the gap without."], "caution": "Some of these results are doubtful; see the notes after them.", "structure": {"cell": {"a": 4.144, "c": 29.345}, "sites": [["Bi", "6c", 0, 0, 0.3992], ["Se", "3a", 0, 0, 0], ["Se", "6c", 0, 0, 0.2145]], "relaxed_in": "r²SCAN+rVV10", "starting_structure": "a measured one from the Crystallography Open Database"}, "values": {"host_band_gap_eV": 0.79, "stable_charges": [0, -1], "transition_levels": [{"charges": "0/-1", "above_valence_band_eV": 0.0, "below_conduction_band_eV": 0.79, "kind": "shallow acceptor"}]}, "ground_state": {"method": "r²SCAN+rVV10", "program": "our DFT code", "energy_above_hull_meV_per_atom": 0, "magnetic_order": "none"}, "notes_on_the_results": {"notes": ["VASP then relaxed the perfect cell and three of the defect's structures in HSE06, on the same lattice but without dispersion forces. The perfect cell's atoms moved by up to 0.04 Å, which gained 0.06 eV, and the defect's structures were given the same moves beforehand. The valence-band top is the perfect cell's highest level, moved by r²SCAN's step from its k-point to the true top. The gap of 0.79 eV is HSE06's by our DFT code on r²SCAN's structure, less the 0.03 eV by which relaxing narrowed it at the cell's k-point. Spin–orbit coupling is left out, and may narrow that gap by up to about 1 eV.", "With r²SCAN+rVV10, VASP also relaxed the states that are stable or nearly so in a larger supercell, of 95 atoms whose images lie 14.3 Å apart, and corrected them likewise. That changed their energies by −0.04 eV at −1. HSE06 wasn't run in that cell, and its energies at those charges are given the same changes.", "As the Fermi level rises through the gap, the defect's charge goes from 0 to −1. (0/−1) is shallow: no deeper state of its hole was found, and a hydrogen-like model with a calculated band mass of 0.34 free-electron masses binds it by under 0.01 eV. No positive state was found to be stable in the gap (though the crossing (+1/−1) lies only 0.04 eV inside the valence band).", "Counting from the valence-band top, the study from r²SCAN+rVV10's energies, in HSE06's gap of 0.82 eV on r²SCAN's structure, has (0/−1) shallow, under 0.01 eV from the valence-band top by a hydrogen-like model.", "At a charge of −1, it has 6 Se at 2.71 to 2.92 Å, where Bi had 6 Se at 2.84 to 3.07 Å.", "At a charge of +1 it can rearrange, but the best such structure that was found misses being stable by 0.07 eV where it comes nearest: it has 6 Se at 2.66 to 3.00 Å, where Bi had 6 Se at 2.84 to 3.07 Å, and lies 0.5 Å off the site, and 2 Se atoms have moved 0.9 Å off their sites.", "In HSE06 some of the charge is in a band at a charge of 0, so that state is left out.", "The defect's own relaxation in HSE06 gained 0.02 eV at +1 and 0.01 eV at −1.", "These further numbers aren't settled. A state at a charge of 0 isn't counted, since some of the charge is in a band. If it is counted, then by HSE06's own states, at +1, 0 and −1, (0/−1) lies 0.22 eV inside the valence band. The energy of so spread a hole depends on the cell. At its one k-point, the perfect crystal's highest filled level lies 0.31 eV below the valence-band top, and the hole gains up to 0.09 eV by exchange with itself.", "Places off the site weren't searched at a charge of −1, and so small an ion may lie lower at one. Only the nearest neighbours are listed, so longer bonds may be left out."]}, "run_times": {"this_property": ["Our DFT code, r²SCAN single point, 2 runs (5 atoms): 5 s (100 k-points) and 8 s (338 k-points) on 4 vCPUs (AMD EPYC).", "Our DFT code, r²SCAN single point with band energies, 3 runs (5 atoms): from 4 s (121 k-points, bands at 4 k-points) to 13 s (200 k-points, bands at 104 k-points) on 4 vCPUs (AMD EPYC), summing to 25 s.", "Our DFT code, HSE06 single point with band energies (5 atoms, 121 k-points, bands at 4 k-points): 66 s on 16 vCPUs (AMD EPYC).", "Our DFT code, r²SCAN DFPT Γ-point phonons, permittivity and Born charges with their ground state (5 atoms, 338 k-points, further k-points of its own for the field's response): 59 s on 16 vCPUs (AMD EPYC).", "pydefect, finite-size charge corrections, 16 runs: 2 to 4 s each on 4 vCPUs, summing to 40 s.", "Its runs, timed or not, include those on the perfect crystal, and the semilocal search for the defect's structures."]}}